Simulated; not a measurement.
{"material": "amorphous SiO₂/largely crystalline HfO₂ with an oxide layer of B", "family": "dipole layers between amorphous silica and largely crystalline hafnia", "design": {"dopant": "B", "codopant": null, "share": 50}, "added_cations_1e14_per_cm2": {"B": 7.26}, "method": "Learned potentials made this structure. NEP89 quenched the two films, and PET-MAD relaxed them, and then, with every mass set to 25 u, melted the middle of the stack at 5000 K, held it at 3200 K for 4.5 ps, cooled it to 1400 K in 9 ps and then to 100 K, and relaxed it. r²SCAN at 500 eV (PAW, Γ point, dipole correction) then relaxed it for up to 12 steps, towards 0.12 eV/Å. Atoms tagged 0 stayed where the potentials put them, and those tagged 2 moved as one body. A threshold shift is the vacuum step of a blank, which is the same stack with a layer of HfO₂, less this stack's.", "check_against_measurements": "This method missed its check: for six elements, differences between mean shifts were 0.32 V off, where 0.25 was allowed and predicting no change gives 0.44. That supports a large change's direction, and not its size. The other quantities are unchecked. No measured shift was compared for B.", "limits": "There is no silicon channel, gate metal or fixed charge, and the layer was put at the interface by hand. The potentials have no explicit long-range electrostatics. PET-MAD's energies favour large dipoles more than r²SCAN's do, so it probably exaggerates differences between layers. The slab's free faces can set its gap.", "note": "This is one small glass. Its step scatters by about 0.8 V from glass to glass, so only the mean of many is a prediction. A state's shares are as the DFT code divides it among the atoms, and another division would give other shares.", "caution": "Some of these results are doubtful; see the notes after them.", "zero_of_the_shifts": "The blank only adds HfO₂ to HfO₂, which should shift nothing, yet its vacuum step lies 0.26 ± 0.05 V from that of the stack with no layer, for an unknown cause. So the zero of these shifts is unsure by about that much, and those from the blank were mostly more negative than the measured ones. This layer's mean shift is negative from the blank and positive from the stack with no layer, so the calculation doesn't show which way it moves a threshold.", "threshold_shift_of_all_cells_V": {"mean": -0.07, "standard_error": 0.08, "cells": 127, "mean_from_the_stack_with_no_layer": 0.189}, "r2SCAN": {"vacuum_step_hafnia_less_silica_eV": -1.095, "slab_gap_eV": 3.695, "highest_filled_state_shares": {"O": 0.96, "Si": 0.0, "Hf": 0.04, "B": 0.0}, "lowest_empty_state_shares": {"O": 0.39, "Si": 0.0, "Hf": 0.59, "B": 0.02}, "threshold_shift_V": -0.497, "largest_force_left_eV_per_angstrom": 0.109, "dopants": {"B": {"effective_coordination_number": 3.05, "oxygen_bond_angstrom": 1.384, "share_of_its_oxygens_on_Si": 0.0, "share_of_its_oxygens_on_Hf": 0.91}}, "Si_O_Si_bridges": 48, "oxygens_on_one_Si": 1, "O_O_bonds": 0}, "structure_from_the_learned_potentials": {"cell_angstrom": [10.5, 10.5, 28.0], "elements": "O O O Si O Si O Si O O O Si Si O Si O Si O O Si O O O Si Si O O O Si Si O Si O Si O Si O Si O Si O O Si O Si O O O O Si O O O O O O O O O O Si O Si O Si O O O O O Si O O O O O Hf O Hf Hf Hf Hf O O O O Hf O O Hf O O Hf O O Hf O O Hf O O O Hf O O O O Hf O Hf Hf O O O Hf O Hf O Hf O Hf O O Hf O O O O O O O O O O Hf Hf O Hf O Hf O O Hf O O O O O O O O O B B O B O O B B B B B O", "tags": "00010110010111000001011011011100011010101001101101001010110000110101000111112111221121212222221222112111212122122211121211122221211211212212211211111111111111111111", "positions_angstrom": [[5.747, 2.725, 7.344], [1.735, 3.892, 5.376], [0.318, 4.396, 7.522], [6.272, 3.073, 8.801], [6.294, 5.914, 7.204], [4.797, 3.862, 11.207], [1.261, 3.847, 10.028], [0.259, 4.372, 5.895], [9.318, 0.576, 5.114], [8.185, 5.574, 11.932], [5.131, 6.697, 5.108], [9.778, 8.816, 10.939], [0.606, 4.97, 9.035], [0.489, 2.105, 11.87], [8.843, 1.992, 5.774], [10.344, 5.91, 5.492], [7.461, 5.685, 8.306], [9.013, 8.357, 5.754], [1.593, 8.544, 7.478], [6.693, 9.026, 10.751], [6.5, 4.325, 5.153], [5.68, 8.943, 9.484], [10.007, 10.192, 11.85], [5.953, 2.95, 5.755], [1.603, 7.966, 8.984], [6.476, 7.736, 11.744], [3.918, 0.04, 8.341], [9.772, 5.476, 9.863], [9.731, 5.841, 11.459], [4.266, 8.956, 8.699], [9.634, 3.344, 5.284], [9.035, 6.769, 5.956], [1.346, 0.962, 8.146], [1.504, 3.755, 11.716], [5.619, 2.556, 11.859], [6.416, 5.857, 5.575], [0.405, 8.712, 9.785], [2.049, 9.017, 5.995], [6.744, 1.771, 9.629], [10.226, 0.905, 8.177], [7.018, 6.368, 9.694], [4.352, 7.884, 7.447], [3.193, 3.701, 6.104], [1.496, 6.346, 8.945], [6.805, 6.193, 11.299], [0.735, 9.336, 5.138], [3.04, 8.399, 9.628], [4.464, 10.013, 13.8], [9.304, 1.963, 7.343], [6.735, 1.512, 11.235], [8.743, 6.346, 7.528], [9.842, 10.011, 7.45], [0.42, 4.964, 12.153], [4.4, 3.028, 5.191], [8.277, 8.988, 10.318], [3.531, 5.275, 6.585], [5.042, 3.766, 9.607], [3.224, 3.921, 11.566], [7.236, 1.981, 5.439], [2.794, 10.474, 6.103], [9.833, 9.723, 5.85], [7.792, 6.409, 5.0], [9.724, 1.213, 11.27], [8.278, 1.772, 11.77], [3.943, 6.858, 6.211], [9.748, 1.111, 9.685], [7.516, 4.09, 8.623], [9.941, 7.436, 11.772], [2.828, 7.73, 5.398], [3.059, 2.506, 7.226], [2.815, 0.906, 7.456], [6.398, 10.448, 11.491], [3.584, 1.981, 17.778], [7.302, 6.0, 18.693], [1.947, 3.093, 19.283], [2.007, 4.096, 16.624], [0.445, 5.587, 22.569], [7.535, 4.356, 16.162], [0.379, 3.924, 18.095], [10.449, 0.955, 19.041], [2.196, 8.251, 21.464], [7.444, 5.588, 22.569], [3.075, 8.071, 13.771], [1.842, 3.279, 13.38], [7.446, 6.84, 20.986], [6.144, 0.544, 18.672], [9.194, 8.251, 21.467], [9.603, 2.782, 19.181], [7.443, 4.116, 21.181], [5.691, 3.0, 21.471], [0.444, 9.366, 21.182], [9.193, 4.44, 22.996], [7.446, 0.335, 22.575], [7.442, 1.589, 20.994], [9.203, 10.383, 19.994], [0.444, 0.334, 22.576], [5.699, 9.688, 22.997], [2.194, 4.437, 22.999], [3.338, 4.116, 18.258], [3.564, 9.29, 17.783], [7.447, 9.368, 21.178], [6.297, 8.106, 19.288], [8.215, 10.213, 15.798], [9.518, 3.12, 16.337], [5.689, 1.632, 22.948], [2.259, 10.2, 13.04], [2.192, 6.88, 22.937], [0.399, 6.962, 18.74], [5.694, 6.882, 22.939], [3.943, 5.587, 22.567], [6.229, 4.934, 17.535], [3.941, 4.114, 21.179], [9.192, 9.686, 23.0], [9.196, 1.63, 22.948], [3.075, 3.97, 15.005], [9.006, 0.205, 17.583], [2.672, 0.546, 16.709], [2.192, 1.627, 22.95], [1.284, 1.248, 13.714], [5.692, 4.442, 22.993], [5.535, 1.816, 17.383], [4.673, 6.166, 17.759], [1.813, 5.502, 18.658], [2.192, 2.997, 21.474], [0.444, 6.839, 20.984], [3.944, 6.84, 20.984], [2.197, 9.685, 22.994], [4.658, 7.71, 15.517], [9.197, 6.88, 22.941], [8.776, 7.84, 19.322], [4.784, 0.385, 15.999], [0.444, 1.587, 20.992], [1.729, 10.42, 18.558], [2.627, 1.778, 15.094], [9.192, 2.999, 21.473], [5.167, 8.093, 17.376], [3.941, 1.588, 20.992], [5.697, 8.251, 21.465], [4.67, 3.79, 16.299], [3.946, 0.334, 22.575], [3.949, 9.367, 21.181], [5.572, 5.218, 11.711], [7.646, 9.792, 18.941], [0.444, 4.114, 21.182], [0.5, 8.091, 17.109], [5.523, 3.51, 18.737], [0.72, 1.758, 17.063], [9.677, 9.01, 15.337], [1.396, 9.816, 15.723], [7.382, 1.977, 16.282], [3.436, 5.857, 14.565], [9.798, 5.497, 18.091], [2.452, 9.254, 18.63], [3.256, 9.414, 13.55], [6.656, 10.406, 14.573], [7.5, 7.077, 19.501], [7.016, 9.007, 16.961], [2.103, 8.181, 19.34], [8.101, 3.15, 16.216], [3.747, 7.197, 14.608], [0.362, 8.94, 16.045], [10.273, 1.976, 16.091], [5.324, 10.412, 14.764], [10.083, 1.279, 14.941]]}, "structure_after_r2SCAN": {"cell_angstrom": [10.5, 10.5, 28.0], "elements": "O O O Si O Si O Si O O O Si Si O Si O Si O O Si O O O Si Si O O O Si Si O Si O Si O Si O Si O Si O O Si O Si O O O O Si O O O O O O O O O O Si O Si O Si O O O O O Si O O O O O Hf O Hf Hf Hf Hf O O O O Hf O O Hf O O Hf O O Hf O O Hf O O O Hf O O O O Hf O Hf Hf O O O Hf O Hf O Hf O Hf O O Hf O O O O O O O O O O Hf Hf O Hf O Hf O O Hf O O O O O O O O O B B O B O O B B B B B O", "tags": "00010110010111000001011011011100011010101001101101001010110000110101000111112111221121212222221222112111212122122211121211122221211211212212211211111111111111111111", "positions_angstrom": [[5.747, 2.725, 7.344], [1.735, 3.892, 5.376], [0.318, 4.396, 7.522], [6.269, 3.078, 8.798], [6.294, 5.914, 7.204], [4.781, 3.852, 11.193], [1.254, 3.855, 10.006], [0.259, 4.372, 5.895], [9.318, 0.576, 5.114], [8.153, 5.562, 11.917], [5.131, 6.697, 5.108], [9.765, 8.795, 10.935], [0.592, 4.982, 9.027], [0.47, 2.056, 11.785], [8.843, 1.992, 5.774], [10.344, 5.91, 5.492], [7.461, 5.685, 8.306], [9.013, 8.357, 5.754], [1.593, 8.544, 7.478], [6.683, 9.011, 10.736], [6.5, 4.325, 5.153], [5.681, 8.934, 9.465], [9.963, 10.172, 11.854], [5.953, 2.95, 5.755], [1.6, 7.974, 8.988], [6.449, 7.73, 11.737], [3.918, 0.04, 8.341], [9.748, 5.473, 9.846], [9.697, 5.83, 11.446], [4.263, 8.956, 8.695], [9.634, 3.344, 5.284], [9.035, 6.769, 5.956], [1.346, 0.962, 8.146], [1.466, 3.739, 11.682], [5.604, 2.544, 11.843], [6.416, 5.857, 5.575], [0.401, 8.714, 9.789], [2.049, 9.017, 5.995], [6.739, 1.77, 9.612], [10.226, 0.905, 8.177], [7.002, 6.365, 9.687], [4.352, 7.884, 7.447], [3.193, 3.701, 6.104], [1.481, 6.355, 8.947], [6.776, 6.189, 11.29], [0.735, 9.336, 5.138], [3.04, 8.4, 9.626], [4.427, 9.973, 13.614], [9.304, 1.963, 7.343], [6.716, 1.503, 11.215], [8.743, 6.346, 7.528], [9.842, 10.011, 7.45], [0.377, 4.943, 12.128], [4.4, 3.028, 5.191], [8.265, 8.958, 10.311], [3.531, 5.275, 6.585], [5.03, 3.759, 9.595], [3.21, 3.896, 11.558], [7.236, 1.981, 5.439], [2.794, 10.474, 6.103], [9.833, 9.723, 5.85], [7.792, 6.409, 5.0], [9.684, 1.183, 11.249], [8.253, 1.766, 11.756], [3.943, 6.858, 6.211], [9.703, 1.061, 9.67], [7.516, 4.09, 8.623], [9.921, 7.418, 11.768], [2.828, 7.73, 5.398], [3.059, 2.506, 7.226], [2.815, 0.906, 7.456], [6.387, 10.44, 11.454], [3.572, 1.959, 17.559], [7.264, 6.008, 18.45], [1.887, 3.069, 19.037], [2.002, 4.07, 16.41], [0.386, 5.587, 22.322], [7.473, 4.3, 15.936], [0.335, 3.94, 17.838], [10.415, 0.966, 18.801], [2.137, 8.251, 21.217], [7.385, 5.588, 22.322], [3.081, 8.001, 13.492], [1.762, 3.23, 13.299], [7.387, 6.84, 20.738], [6.111, 0.524, 18.424], [9.136, 8.251, 21.22], [9.56, 2.794, 18.925], [7.384, 4.116, 20.934], [5.633, 3.0, 21.224], [0.385, 9.366, 20.934], [9.134, 4.44, 22.749], [7.387, 0.335, 22.328], [7.384, 1.589, 20.746], [9.155, 10.421, 19.762], [0.386, 0.334, 22.328], [5.64, 9.688, 22.749], [2.136, 4.438, 22.751], [3.303, 4.081, 18.066], [3.516, 9.251, 17.546], [7.388, 9.369, 20.93], [6.255, 8.098, 19.048], [8.192, 10.188, 15.57], [9.478, 3.097, 16.104], [5.63, 1.632, 22.7], [2.271, 10.138, 12.749], [2.134, 6.88, 22.689], [0.358, 6.969, 18.472], [5.635, 6.883, 22.691], [3.884, 5.587, 22.32], [6.196, 4.921, 17.317], [3.882, 4.114, 20.931], [9.134, 9.686, 22.752], [9.137, 1.63, 22.7], [3.082, 3.929, 14.813], [8.986, 0.194, 17.341], [2.676, 0.528, 16.51], [2.133, 1.628, 22.702], [1.3, 1.125, 13.569], [5.633, 4.442, 22.746], [5.53, 1.81, 17.15], [4.651, 6.164, 17.513], [1.758, 5.492, 18.428], [2.133, 2.997, 21.226], [0.385, 6.839, 20.736], [3.886, 6.84, 20.736], [2.138, 9.685, 22.747], [4.639, 7.696, 15.275], [9.138, 6.881, 22.694], [8.728, 7.854, 19.077], [4.782, 0.331, 15.805], [0.385, 1.587, 20.744], [1.688, 10.401, 18.324], [2.689, 1.72, 14.873], [9.134, 3.0, 21.225], [5.136, 8.087, 17.128], [3.882, 1.588, 20.744], [5.638, 8.251, 21.217], [4.668, 3.746, 16.098], [3.888, 0.335, 22.327], [3.89, 9.367, 20.933], [5.545, 5.211, 11.696], [7.627, 9.792, 18.704], [0.386, 4.114, 20.934], [0.541, 8.112, 16.836], [5.495, 3.502, 18.53], [0.705, 1.754, 16.818], [9.666, 8.998, 15.093], [1.382, 9.858, 15.405], [7.37, 1.919, 16.032], [3.44, 5.815, 14.363], [9.761, 5.524, 17.797], [2.402, 9.231, 18.387], [3.25, 9.354, 13.293], [6.631, 10.374, 14.345], [7.441, 7.091, 19.259], [6.996, 8.98, 16.726], [2.05, 8.169, 19.105], [8.066, 3.108, 15.976], [3.741, 7.156, 14.37], [0.366, 8.954, 15.768], [10.246, 1.961, 15.859], [5.302, 10.372, 14.557], [10.05, 1.257, 14.718]]}, "notes_on_the_results": {"known_limit": "The melt's height was fixed by an assumed volume for each oxide, mostly near its crystal's, so the added thickness largely repeats that input, and says little about which volumes suit a glass. Also, the blank's own HfO₂ opens about two Si–O–Si bridges a cell, and leaves about four more oxygens on one Si, so a gain in bridges against the blank needn't mean that a layer makes any. "}, "run_times": ["melt and quench of 2 cells with the learned potential PET-MAD, 64 runs (164 atoms): 2,351 to 4,803 s each on 4 vCPUs (AMD EPYC, Intel Xeon).", "r²SCAN relaxation, 128 runs (164 atoms): 96 to 655 s each on 16 vCPUs (AMD EPYC, Intel Xeon).", "HSE06 single point, 4 runs (164 atoms): 414 to 902 s each on 16 vCPUs (AMD EPYC, Intel Xeon)."]}